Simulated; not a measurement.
{"step": "Co(acac)3* + H* → Co(acac)2* + Hacac*", "abbreviations": {"Hacac": "acetylacetone (enol), C5H8O2", "acac": "acetylacetonate, C5H7O2"}, "face": "Co(0001)", "about": "Part of a network of reactions for the thermal atomic layer deposition of Co on itself. The slab was cut from the crystal at rev-vdW-DF2's lattice (a = 2.478, c = 4.003 Å), and is 6.0 Å thick, with its lowest 50% of atoms held. It's a magnet in rev-vdW-DF2, with up to 1.7 μB on an atom, and the learned potentials that proposed its structures take no spin.", "method": "Plane-wave PAW DFT in our DFT code. rev-vdW-DF2 made the structures and vibrations, from starts that learned potentials proposed, and r²SCAN+rVV10, optB88-vdW and RPBE are single points on those structures. optB88-vdW is close kin to rev-vdW-DF2, so their agreement shows little, and RPBE has no dispersion, so it binds large fragments too weakly. A star marks what is adsorbed. Each fragment is alone in its cell on a clean face, where a film that grows is crowded and rough. Energies are electronic, with no zero-point energy unless they say so. The slab is Co100, with its lowest 50 atoms held, in a cell of 1.33 nm² by 27.5 Å, with a dipole correction. Its k-mesh is 2×2 shifted for structures and 2×2 shifted for energies, which are extrapolated from a Gaussian smearing of 0.2 eV. Each energy had a search for lower electronic states. rev-vdW-DF2's also tested for a magnet, and the other methods have spin only where it found one. Wavenumbers are with the slab held still, so by the reduced mass the stretch of a bond to one of its atoms is too low, by up to about half where that atom is much the lighter. Reactants and products are each at their lowest found, and apart, from runs that aren't among those timed here. For a metal complex that any cycle doses, a whole silane, H2, O2, O3 and N2O, that is only among the forms in which it lands from the gas. Atoms count as bonded within 1.22 times the sum of their covalent radii plus 0.1 Å, and hollows of different stacking aren't told apart.", "search": "The learned potential PET-MAD began 64 scans, and refined the lowest. Another learned potential climbed from 32 copies of the lowest tops. A second search began from a low pose of Co(acac)3* that DFT had relaxed. DFT tried 4 of the lowest paths, and a lower one may exist. Moves between sites and conformers are taken to be faster than the step. One calculator jumped between all these structures, which is the likely cause of any warning on its trajectory's energy.", "known_errors": ["Against 15 barriers of small molecules on Ru, Rh, Ir and NiAl, derived from measurements (three are those of functionals that match molecular beams, one of them RPBE), the mean absolute error was 0.41 eV (46% of the mean size) in rev-vdW-DF2, 0.50 (55%) in r²SCAN+rVV10, 0.35 (39%) in optB88-vdW and 0.16 (18%) in RPBE. On average rev-vdW-DF2 put the 7 from the gas 0.56 eV (77%) too low, the 5 splittings on the surface 0.29 eV (31%) too low and the 3 recombinations 0.28 eV (22%) too high. In rev-vdW-DF2, 29 differences between them of over 0.2 eV (0.87 on average) were 58% off, and 86% had the right sign. So rev-vdW-DF2 missed our pass mark (0.2 eV and 25%, with differences under 50% off and 85% right in sign). RPBE met it. Trends between faces are barely tested. No measured case had a halogen, a precursor or a large ligand, or was on Mo or a silicide.", "In all 26 whole reactions that were checked against tabulated enthalpies (of metal halides, carbonyls and RuO₄), all four methods put the way from the gaseous precursor to the film too far uphill, by a mean 1.6 to 1.9 eV a molecule (47% to 57% of the mean size). Their spread doesn't show this error, and how it's shared among the steps is unknown.", "A random 162 steps were searched again on PET-MAD alone, about three times as hard and from another seed. In rev-vdW-DF2 its top was over 0.1 eV lower (about 14% of a typical barrier) in 24, and that much higher in 11. Only 10 of the lower ones were converged saddles that lead to the products, and those were at most 0.5 eV lower.", "As a test of the program alone, VASP made r²SCAN+rVV10 single points on the same structures for 1099 steps of smaller fragments without spin. Its barriers differed from our DFT code's by a mean 0.004 eV (0.6% of their mean size), and by at most 0.03."], "outcome": "On the lowest proposed path DFT couldn't converge this step's saddle, so the barrier is only an estimate, which may be too high or too low. The top is no stationary point: DFT relaxed it with its reacting coordinates held where PET-MAD's path was highest, and with springs on any other bond within the adsorbate that was about to part. ", "reaction_energy_eV": {"rev-vdW-DF2": 0.15, "r²SCAN+rVV10": 0.81, "optB88-vdW": 0.28, "RPBE": 0.54, "range": "0.66 eV, 148% of their mean size (0.66 eV without RPBE)", "signs": "agree"}, "in_rev-vdW-DF2": {"apart": {"Co(acac)3*": "Co to 2 Co; O to 1 Co (×3); C to 1 Co (×5); O to 2 Co (×2); C to 2 Co", "H*": "H to 3 Co", "Co(acac)2*": "Co to 2 Co; C to 1 Co (×5); O to 1 Co (×3)", "Hacac*": "C to 1 Co (×2); O to 2 Co; C to 2 Co"}, "at_the_top": {"bonds_to_the_slab_Å": {"Co1–Co(s)": [2.49, 2.76], "O7–Co(s)": [2.12], "C20–Co(s)": [2.08], "O21–Co(s)": [2.02, 2.14], "C22–Co(s)": [2.15, 2.33], "C24–Co(s)": [2.04], "O29–Co(s)": [2.04], "C34–Co(s)": [2.0], "O35–Co(s)": [2.09], "C36–Co(s)": [2.22, 2.26], "C38–Co(s)": [2.02], "O43–Co(s)": [1.99, 2.04], "H44–Co(s)": [1.66, 1.68, 1.75]}, "own_bonds_Å": {"C2–C6": 1.49, "Co1–O7": 2.0, "C6–O7": 1.3, "C6–C8": 1.4, "C8–C10": 1.41, "C10–C11": 1.51, "Co1–O15": 1.93, "C10–O15": 1.28, "C16–C20": 1.51, "C20–O21": 1.35, "C20–C22": 1.46, "C22–C24": 1.48, "C24–C25": 1.52, "Co1–O29": 2.21, "C24–O29": 1.34, "C30–C34": 1.51, "Co1–O35": 1.94, "C34–O35": 1.36, "C34–C36": 1.47, "C36–C38": 1.46, "C38–C39": 1.51, "C38–O43": 1.36, "Co1–H44": 1.68}, "bader_charge_e": -2.24, "bader_charges_e": {"Co1": 1.07, "C2": -0.01, "C6": 0.7, "O7": -1.15, "C8": -0.06, "C10": 0.78, "C11": 0.02, "O15": -1.13, "C16": 0.03, "C20": 0.52, "O21": -1.06, "C22": -0.18, "C24": 0.54, "C25": 0.02, "O29": -1.08, "C30": 0.02, "C34": 0.46, "O35": -1.07, "C36": -0.17, "C38": 0.48, "C39": 0.03, "O43": -1.04}, "work_function_eV": {"clean": 5.22, "with_it": 3.65}, "d_band_centre_of_the_bonded_atoms_when_clean_eV": -1.39, "moment_of_the_cell_μB": {"clean": 165.6, "with_it": 164.85}, "largest_move_of_a_slab_atom_Å": 0.17, "wavenumbers_cm-1": "14i 41 54 70 81 82 86 101 104 119 121 132 140 143 150 155 167 175 176 180 201 202 203 212 220 222 235 237 245 259 262 269 270 274 284 340 351 367 385 403 420 422 432 455 482 496 526 530 543 570 604 615 635 661 756 773 804 820 829 844 895 899 921 936 936 952 971 980 991 995 997 1000 1006 1007 1008 1017 1095 1110 1136 1177 1190 1198 1210 1211 1219 1240 1249 1252 1333 1335 1339 1341 1343 1345 1355 1364 1372 1398 1404 1406 1408 1412 1417 1418 1421 1423 1423 1426 1428 1498 1524 2856 2896 2898 2904 2907 2918 2953 2961 2965 2976 2984 2994 3007 3008 3014 3018 3025 3032 3046 3060 3105"}}, "notes": ["Whatever has over nine atoms other than H is in a wider cell than the rest. Each energy is taken against its own cell's clean slab."], "doubts": ["Some of these results are doubtful; see the notes after them."], "notes_on_the_results": {"doubts": ["Co(acac)3* changes the cell's moment by +0.1 μB in rev-vdW-DF2, but by +2.8 in r²SCAN+rVV10, so their magnetic states may differ.", "Co(acac)2* changes the cell's moment by -1.5 μB in rev-vdW-DF2, but by +0.7 in r²SCAN+rVV10, so their magnetic states may differ.", "The top changes the cell's moment by -0.8 μB in rev-vdW-DF2, but by +2.9 in r²SCAN+rVV10, so their magnetic states may differ."]}, "run_times": ["a search for a fragment's poses with the learned potential PET-MAD (143 atoms): 2,543 s on 16 vCPUs (AMD EPYC).", "a search for a step's saddles with the learned potential PET-MAD, 2 runs (144 atoms): 7,544 to 11,438 s each on 16 vCPUs (AMD EPYC, Intel Xeon).", "rev-vdW-DF2 search for a saddle and its ends in our DFT code, with the learned potential PET-MAD choosing the steps, 2 runs (144 atoms): 30,644 to 38,602 s each on 16 vCPUs (Intel Xeon).", "rev-vdW-DF2 relaxation of a slab in our DFT code (100 atoms): 225 s on 16 vCPUs (AMD EPYC).", "rev-vdW-DF2 single point on a slab in our DFT code, with a search for lower electronic states, 3 runs (100 to 144 atoms): 280 to 783 s each on 16 vCPUs (AMD EPYC, Intel Xeon).", "r²SCAN+rVV10 single point on a slab in our DFT code, with a search for lower electronic states, 2 runs (100 to 144 atoms): 720 to 4,525 s each on 16 vCPUs (AMD EPYC, Intel Xeon).", "optB88-vdW single point on a slab in our DFT code, with a search for lower electronic states, 2 runs (100 to 144 atoms): 569 to 644 s each on 16 vCPUs (AMD EPYC, Intel Xeon).", "RPBE single point on a slab in our DFT code, with a search for lower electronic states, 2 runs (100 to 144 atoms): 252 to 556 s each on 16 vCPUs (AMD EPYC, Intel Xeon).", "searches for saddles and their ends with a learned potential, and not DFT (144 atoms): 52 s on one shared H100.", "rev-vdW-DF2 force constants of an adsorbate by finite differences in our DFT code, 8 runs (144 atoms): 2,350 to 7,549 s each on 16 vCPUs (AMD EPYC, Intel Xeon)."]}